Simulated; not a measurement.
{"formula": "K2MnGeF6", "space_group": "R-3", "property": "magnetic ground state among collinear orders", "method": {"name": "r²SCAN+U (U = 1.7 eV on Mn)", "program": "dft", "known_error": "On oxides and halides with a U in our tests, it told rightly whether a magnet has a net moment or is an antiferromagnet in 158 of 184, missed measured ordered moments by 0.3 μB on average, and gave an order to 10 of 11 that really have none. Its competing phases and elements may have used any of our builds. Put on one zero, their energies agreed within 0.13 meV per atom in nine of ten, but about one magnetic run in fifty ended in another state."}, "notes": ["The moments are spins alone, and a site's is that within a sphere whose radius is about 0.4 of its atom's shortest bond.", "In our tests on five chlorides and bromides, the gap in r²SCAN with a U was up to 1.5 eV too narrow. We have tested no fluoride, whose gap may be several eV too narrow."], "caution": "Some of these results are doubtful; see the notes after them.", "values": {"magnetic_order": "antiferromagnetic", "kind_of_order_is_decided_in_this_method": true, "net_moment_μB_per_formula_unit": 0.0, "site_moments_μB": {"Mn": [4.24, -4.24]}, "list_of_orders": [{"order": "the ground state's order (spins opposed in all of the Mn–Mn pairs at 5.99 Å)", "energy_meV_per_magnetic_atom": -2.0}, {"order": "spins opposed in 1/3 of the Mn–Mn pairs at 5.99 Å", "energy_meV_per_magnetic_atom": -2.0}, {"order": "spins opposed in 2/3 of the Mn–Mn pairs at 5.99 Å", "energy_meV_per_magnetic_atom": -0.2}, {"order": "parallel spins", "energy_meV_per_magnetic_atom": 0}]}, "structure": {"cell": {"a": 6.083, "c": 14.558}, "sites": [["K", "6c", 0, 0, 0.2487], ["Mn", "3a", 0, 0, 0], ["Ge", "3b", 0, 0, 0.5], ["F", "18f", 0.0105, 0.4478, 0.7488]], "relaxed_in": "r²SCAN+U (U = 1.7 eV on Mn)", "starting_structure": "a calculated one from the Alexandria database"}, "ground_state": {"method": "r²SCAN+U", "program": "dft", "energy_above_hull_meV_per_atom": 152}, "notes_on_the_results": {"notes": ["By their coarse meshes of k-points, the list's energies can be several meV off.", "Spins are opposed in all of the Mn–Mn pairs at 5.99 Å and in none at 6.08 Å. The spins form alternating (001) layers, 4.9 Å apart.", "This is the lowest state found from four collinear starts. The list's distances and energies, per Mn, are from rougher runs with fewer k-points, on the structure relaxed from parallel spins. With the full k-points, and relaxed only where that promised a gain, this state lies 2.0 meV per Mn below parallel spins. Relaxing this order promised next to no gain, so its structure is the one to which the parallel start relaxed."]}}